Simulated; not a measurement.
{"material": "amorphous Si₈₀Zn₁₂P₈ oxide", "nominal_atomic_percent": {"O": 65.75, "P": 2.74, "Si": 27.4, "Zn": 4.11}, "how_its_cells_were_made": "The learned potential PET-MAD-S 1.6 cooled 6 melts of about 100 atoms (starting temperature 4200 to 4500 K) at 91 to 99 K/ps, with its pressure corrected to DFT's, to 45% of their starting temperature, and then to 300 K in a few ps. VASP, in r²SCAN+rVV10 without spin, then relaxed each glass's atoms and volume at 0 K. Springs kept the hot anions from pairing. So fast a quench leaves more disorder than a real glass has, and the composition may really crystallise or unmix.", "cell": "Number 5 of 6. One cell's values scatter about the glass's.", "atoms_in_the_cell": {"O": 67, "P": 4, "Si": 27, "Zn": 3}, "structure": {"method": "A learned potential's quench, last relaxed in r²SCAN+rVV10 by our DFT code.", "cubic_cell_side_angstrom": 11.418, "positions_angstrom": {"O": [[0.63, 5.9, 0.36], [4.43, 7.36, 2.12], [7.66, 7.39, 10.41], [6.11, 0.61, 7.49], [9.84, 10.27, 0.96], [8.39, 0.75, 0.33], [1.3, 7.62, 9.8], [10.62, 8.0, 0.01], [3.54, 4.26, 5.37], [5.63, 11.27, 4.92], [1.22, 5.15, 5.43], [3.03, 5.33, 1.28], [1.31, 0.26, 3.49], [0.98, 9.52, 1.23], [3.53, 8.48, 8.59], [9.34, 11.28, 3.45], [8.56, 0.92, 8.39], [7.69, 10.38, 6.14], [3.66, 1.31, 5.39], [1.93, 2.18, 9.96], [5.77, 0.6, 0.89], [1.29, 3.34, 0.78], [10.61, 5.56, 6.93], [3.46, 1.86, 0.77], [10.93, 6.91, 4.67], [8.54, 2.16, 4.35], [0.57, 3.99, 8.58], [8.19, 7.98, 7.03], [5.16, 9.68, 6.88], [7.05, 3.01, 7.9], [10.64, 6.12, 9.52], [0.95, 9.11, 4.3], [2.86, 6.06, 3.78], [7.08, 2.92, 0.86], [9.34, 4.05, 8.63], [6.75, 6.81, 5.13], [2.41, 4.74, 10.27], [10.1, 11.21, 10.12], [10.14, 4.46, 4.54], [7.83, 5.43, 0.78], [1.92, 3.77, 3.47], [3.31, 10.39, 4.53], [4.37, 0.77, 3.06], [1.17, 10.98, 6.08], [7.6, 5.44, 7.21], [3.41, 10.68, 1.14], [5.49, 6.3, 11.31], [7.08, 4.87, 9.74], [6.58, 1.5, 10.0], [5.71, 7.21, 7.6], [9.87, 9.16, 5.28], [10.65, 2.14, 3.55], [10.24, 0.77, 5.63], [6.0, 9.2, 9.28], [9.49, 3.53, 1.87], [1.05, 2.2, 5.98], [11.21, 0.76, 7.98], [9.67, 10.0, 7.79], [10.43, 8.46, 2.69], [2.16, 10.03, 10.34], [3.49, 7.98, 11.18], [5.12, 4.89, 2.83], [1.21, 0.6, 0.45], [3.21, 3.48, 8.1], [7.8, 4.29, 3.24], [8.02, 9.98, 10.66], [5.95, 8.8, 0.45]], "P": [[2.42, 4.75, 4.52], [9.09, 10.91, 11.24], [9.67, 1.07, 4.2], [4.19, 0.26, 4.5]], "Si": [[7.98, 4.06, 1.61], [10.87, 9.0, 1.26], [0.29, 0.88, 6.43], [11.04, 5.49, 5.38], [1.95, 2.0, 0.13], [3.91, 5.86, 2.51], [0.1, 6.9, 10.62], [7.04, 6.86, 6.68], [7.77, 4.37, 8.37], [10.89, 8.45, 4.25], [7.06, 1.5, 8.44], [9.37, 3.43, 3.55], [5.06, 8.6, 8.08], [4.82, 7.62, 0.58], [2.63, 8.53, 9.94], [6.89, 1.49, 0.16], [7.01, 5.96, 10.9], [6.18, 10.83, 6.41], [1.84, 4.82, 0.36], [9.88, 0.02, 8.47], [1.63, 10.55, 4.56], [1.93, 10.56, 0.45], [6.89, 8.8, 10.55], [10.69, 4.92, 8.41], [8.87, 9.34, 6.52], [4.25, 0.62, 1.44], [2.07, 3.6, 9.15]], "Zn": [[6.39, 5.41, 4.05], [1.2, 2.09, 3.89], [2.94, 2.74, 6.45]]}}, "density": {"method": "The volume that VASP's r²SCAN+rVV10 gave after the learned potential's quench.", "known_error": "It was 4% from the measured density (root mean square) in 45 oxide glasses and dense films.", "g_per_cm3": 2.4}, "thermal_conductivity": {"method": "Calculated by the harmonic theory of Allen and Feldman, in r²SCAN+rVV10 without spin, by our plane-wave PAW DFT code. That relaxed the cell's atoms again at its volume, to 0.003 eV/Å, and found its force constants by perturbation theory, at 500 eV and Γ. They were interpolated to 4×4×4 wavevectors, with the long-ranged forces of the Born charges. A mode's diffusivity sums its couplings to the others by the heat flux, and we gave that sum's delta function a Gaussian's standard deviation of 1.5 meV, which is four spacings of the lower half of the modes. The modes have Bose–Einstein statistics, and the structure is frozen at every temperature. Anharmonicity, the long free paths of sound waves, any electrons' heat and a film's interfaces are left out.", "known_error": "It usually reads low, and it failed its check on films. For about 55 bulk oxide glasses at room temperature, it gave a median 0.8 of the measured value, and 0.65 to 1.1 for eight in ten. About a quarter of those were measured as diffusivities, which we multiplied by our own heat capacities. For 19 oxide and nitride films the median was 0.8 too, but that range was 0.5 to 1.6, and it predicted the changes between one laboratory's films no better than assuming none. In–Zn and In–Ga–Zn oxides read 0.45 to 0.75, and no oxide of Hf or Zr could be checked. Other temperatures are nearly unchecked, and the cold values can be much lower still, as Si₃N₄'s was at 100 K.", "at_300_k_w_per_m_k": 0.823, "along_x_y_and_z_at_300_k_w_per_m_k": [0.717, 0.846, 0.905], "by_temperature_w_per_m_k": {"100 K": 0.424, "150 K": 0.577, "200 K": 0.685, "250 K": 0.763, "300 K": 0.823, "400 K": 0.905, "500 K": 0.957, "600 K": 0.991}}, "dielectric_response": {"method": "Perturbation theory in r²SCAN+rVV10 by our DFT code, on a shifted 2×2×2 mesh, with the ions' part from the harmonic modes at Γ. One soft mode can dominate that part in a cell.", "known_error": "These weren't themselves checked against measurements. In 356 oxide cells both constants were a median 2% above those of a method in VASP, whose static constant erred by about 25% against measured oxides. That one was 1.6 to 1.8 times too high for five of nine films with much La or Zr, and only 0.4 to 0.6 of the four highest measured constants, those of Nb₂O₅, SrTa₂O₆, LaLuO₃ and a bismuth borate.", "electronic_dielectric_constant": 2.2, "static_dielectric_constant": 4.09, "mean_born_charges_e": {"O": -1.58, "P": 3.38, "Si": 3.22, "Zn": 1.88}}, "run_times": ["r²SCAN+rVV10 relaxation, perturbation theory with a field and Allen–Feldman sums in our DFT code (101 atoms): 475 s on 16 vCPUs (AMD EPYC)."]}